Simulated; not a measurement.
{"formula": "Ba6Sb2AsTe", "space_group": "P2_1/c", "property": "orbital make-up of the electronic states", "method": {"name": "r²SCAN+rVV10, with Löwdin's projections of the states", "program": "our DFT code", "known_error": "In our tests on 61 crystals, our DFT code and VASP agreed within 0.05 eV on a centre and 1 point on a share nine times in ten, but another choice of orbitals often changes a share by 10 to 60% of itself, and typically moves a centre by 0.1 eV, or by 0.3 for an early metal's d and 0.7 for a metal's p."}, "notes": ["Our DFT code projects the states on free atoms' orbitals, made orthogonal by Löwdin's method, and our own script averages over energy, so counts and shares are approximate.", "A shell's centre is the mean energy of the middle 80% of its filled states, over all its element's atoms, and its marks are the means around their 10% and 90% points. Its count includes its share of the bonds, so a formally empty shell has one too.", "Energies are from the Fermi level, and states are counted down to −17 eV. A shell may have gaps between its marks, so its centre is a mean and needn't be a level. Weight in a distant band can pull a mark far out, and the centre too.", "Densities of states are of both spins, and are converged to about 5%, except beside narrow peaks and in dips. Those at the Fermi level are averaged over about 0.1 eV, so beside a steep edge they take in its tail.", "The rest of the states lies in shells that aren't named, such as most elements' outer s, or in no orbital, as between the atoms. Most metals' empty p shells aren't projected on, so their neighbours' counts and shares take in part of that weight.", "The empty d shell of Ba is projected on for the shares, and not for the counts.", "The d shell of Ba is wide enough to take in part of the neighbours' states, so its weight at the Fermi level can be too high.", "These states are calculated without spin–orbit coupling, which would split Ba 5p, Sb 5p and Te 5p."], "caution": "The crystal's structure or ground state is in some doubt; see the notes after the results.", "values": {"filled_shells": {"Ba 5p": {"electrons_per_atom": 6.0, "centre_eV": -14.52, "lower_mark_eV": -14.8, "upper_mark_eV": -14.3}, "Sb 5s": {"electrons_per_atom": 1.8, "centre_eV": -8.73, "lower_mark_eV": -8.8, "upper_mark_eV": -8.6}, "Sb 5p": {"electrons_per_atom": 4.9, "centre_eV": -1.89, "lower_mark_eV": -2.6, "upper_mark_eV": -1.5}, "As 4s": {"electrons_per_atom": 1.8, "centre_eV": -9.91, "lower_mark_eV": -11.5, "upper_mark_eV": -9.9}, "As 4p": {"electrons_per_atom": 5.0, "centre_eV": -2.02, "lower_mark_eV": -3.1, "upper_mark_eV": -1.6}, "Te 5s": {"electrons_per_atom": 1.9, "centre_eV": -11.5, "lower_mark_eV": -13.1, "upper_mark_eV": -11.4}, "Te 5p": {"electrons_per_atom": 5.4, "centre_eV": -3.38, "lower_mark_eV": -3.6, "upper_mark_eV": -2.4}}, "states_at_the_fermi_level_per_eV_per_atom": 0.27, "mean_states_per_eV_per_atom_in_ranges_from_the_fermi_level": {"−1.5 to 0 eV": 0.14, "−0.3 to 0 eV": 0.26, "0 to 0.3 eV": 0.48, "0 to 1.5 eV": 0.88}, "shares_at_the_fermi_level_percent": {"Ba 5d": 70, "Sb 5p": 4, "As 4p": 2, "Te 5p": 2, "Sb 5s": 1, "the rest": 21}, "states_at_the_fermi_level_per_eV_per_atom_of_its_element": {"Ba 5d": 0.32, "Sb 5s": 0.008, "Sb 5p": 0.053, "As 4s": 0.009, "As 4p": 0.051, "Te 5s": 0.008, "Te 5p": 0.041}}, "structure": {"cell": {"a": 8.199, "b": 9.239, "c": 14.372, "beta": 124.17}, "sites": [["Ba", "4e", 0.0871, 0.0647, 0.2414], ["Ba", "4e", 0.2399, 0.6966, 0.0735], ["Ba", "4e", 0.389, 0.1768, 0.0733], ["Sb", "4e", 0.2934, 0.0996, 0.7487], ["As", "2a", 0, 0, 0], ["Te", "2d", 0.5, 0, 0.5]], "relaxed_in": "r²SCAN+rVV10", "starting_structure": "a calculated one from the Alexandria database"}, "ground_state": {"method": "r²SCAN+rVV10", "program": "our DFT code", "energy_above_hull_meV_per_atom": 108, "magnetic_order": "ferromagnetic", "kind_of_order_is_decided_in_this_method": false}, "notes_on_the_results": {"notes": ["Within 1.5 eV of the Fermi level the density of states, per eV and atom and averaged over about 0.1 eV, is highest (1.34) at +0.55 eV. It stays above half of that from +0.33 to +1.23 eV. Unaveraged, it is under 0.002, as in a gap or a very light band, from about −1.39 to −0.69 eV.", "The remaining notes are on the crystal's structure and ground state.", "The magnetic order is undecided, since a rougher run with opposed spins, which are slight within the atomic spheres, ended near or below parallel spins and wasn't followed up. DFT often gives a metal weak moments that the real one lacks, so this one's may not be real."]}, "run_times": {"this_property": ["Our DFT code, r²SCAN+rVV10 single point with density of states, 2 runs (20 atoms, 60 k-points, 336-point k-mesh for the density of states, spin-polarised): 9.2 to 11 min each on 16 vCPUs (Intel Xeon).", "Of these, the runs added for the analysis of the shells (methods run: r²SCAN+rVV10) used 2.8 vCPU-hours.", "Of these, the runs added for the analysis of the Fermi level (methods run: r²SCAN+rVV10) used 2.5 vCPU-hours.", "A calculation may also rest on runs that weren't added for it."]}}